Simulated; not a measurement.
{"formula": "Nb2InC", "space_group": "P6_3/mmc", "property": "Raman spectrum", "method": {"name": "harmonic modes at Γ, from force constants by perturbation theory in r²SCAN", "program": "The DFT code, with our own scripts for the modes and their symmetries", "known_error": "In our tests on 8 metals, half of 23 measured Raman lines were met within 2.1%, but three were 13 to 15% off."}, "notes": ["The lines' areas aren't calculated.", "The k-points can move a metal's low modes far: in our tests a denser mesh raised one by half in one metal, and made a large imaginary one real in another."], "caution": "Some of these results are doubtful; see the notes after them.", "structure": {"cell": {"a": 3.179, "c": 14.454}, "sites": [["Nb", "4f", "1/3", "2/3", 0.5826], ["In", "2c", "1/3", "2/3", 0.25], ["C", "2a", 0, 0, 0]], "relaxed_in": "r²SCAN", "starting_structure": "a calculated one from the Materials Project"}, "values": {"lines_allowed_by_symmetry": 4, "strongest_line_cm-1": null, "strongest_line_percent_of_area": null, "strongest_line_efficiency_1e-9_per_cm_per_sr": null, "total_efficiency_1e-9_per_cm_per_sr": null, "lines": [{"frequency_cm-1": 67, "symmetry": "E2g", "kinetic_energy_and_motion": "In 99%"}, {"frequency_cm-1": 167, "symmetry": "E2g", "kinetic_energy_and_motion": "Nb 99%"}, {"frequency_cm-1": 175, "symmetry": "E1g", "kinetic_energy_and_motion": "Nb 100%"}, {"frequency_cm-1": 265, "symmetry": "A1g", "kinetic_energy_and_motion": "Nb 100%"}], "optical_modes_by_where_symmetry_allows_them": {"Raman": "A1g + E1g + 2E2g", "infrared": "2A2u + 2E1u", "neither Raman nor infrared": "2B1g + 2B2u + 2E2u"}}, "ground_state": {"method": "r²SCAN", "program": "dft", "energy_above_hull_meV_per_atom": 0, "magnetic_order": "none"}, "notes_on_the_results": {"notes": ["In r²SCAN the crystal has no gap, so any laser would be in resonance.", "A separate calculation of its harmonic spectrum, by frozen waves, found no imaginary mode at its own wavevectors."]}, "run_times": {"this_property": ["r²SCAN DFPT Γ-point phonons with their ground state (8 atoms, 1,024 k-points): 3.6 min on 16 vCPUs (AMD EPYC)."]}}